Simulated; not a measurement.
{"formula": "Ta4FePt", "space_group": "P4/mcc", "property": "magnetic ground state among collinear orders", "method": {"name": "r²SCAN", "program": "dft", "known_error": "On metals of V to Ni other than oxides and halides in our tests, it told rightly whether a magnet has a net moment or is an antiferromagnet in 82 of 96, made strong magnets' net moments 14% too large on average, and gave moments to 13 of 22 that have no magnetic order. Its competing phases and elements may have used any of our builds. Put on one zero, their energies agreed within 0.13 meV per atom in nine of ten, but about one magnetic run in fifty ended in another state."}, "notes": ["The moments are spins alone, and a site's is that within a sphere whose radius is about 0.4 of its atom's shortest bond.", "The values with spin–orbit coupling rest on a further run, with no atom moved and the spins started along c. All the others leave it out.", "The polarisation is averaged over about 0.1 eV.", "Moments that are too large can reverse the polarisation's sign, as they do in iron.", "r²SCAN puts the magnetic metals Cr, Fe and Co too low in energy beside many of their compounds, so one that has been made can seem unstable, most of all where that element is among its competing phases.", "In our tests r²SCAN made most magnetic metals' net moments too large, a few by over half. A weak moment can be several times too large, and even a large one may not be real."], "caution": "Some of these results are doubtful; see the notes after them.", "values": {"magnetic_order": "ferromagnetic", "kind_of_order_is_decided_in_this_method": true, "net_moment_μB_per_formula_unit": 0.76, "magnetisation_T": 0.089, "site_moments_μB": {"Ta": -0.08, "Fe": 1.38, "Pt": -0.03}, "spin_polarisation_at_fermi_level_percent": 4, "with_spin_orbit": {"sizes_of_spin_moments_μB": {"Fe": 1.39}, "net_spin_moment_μB_per_formula_unit": 0.79}, "without_it_on_the_same_k_points": {"sizes_of_spin_moments_μB": {"Fe": 1.4}, "net_spin_moment_μB_per_formula_unit": 0.74}, "list_of_orders": [{"order": "spins opposed in half of the Fe–Fe pairs at 2.57 Å and none at 6.21 Å (0.5 μB on Fe)", "energy_meV_per_magnetic_atom": -1.9}, {"order": "parallel spins (0.4 μB on Fe)", "energy_meV_per_magnetic_atom": 0}, {"order": "spins opposed in half of the Fe–Fe pairs at 2.57 Å and half at 6.21 Å (0.4 μB on Fe)", "energy_meV_per_magnetic_atom": 1.4}, {"order": "no moments", "energy_meV_per_magnetic_atom": 3.7}]}, "structure": {"cell": {"a": 6.263, "c": 5.082}, "sites": [["Ta", "8m", 0.1486, 0.3315, 0], ["Fe", "2a", 0, 0, 0.25], ["Pt", "2c", 0.5, 0.5, 0.25]], "relaxed_in": "r²SCAN", "starting_structure": "a calculated one from the Alexandria database"}, "ground_state": {"method": "r²SCAN", "program": "dft", "energy_above_hull_meV_per_atom": 95}, "notes_on_the_results": {"notes": ["By their coarse meshes of k-points, the list's energies can be several meV off.", "This is the lowest state found from 15 collinear starts. The list's distances and energies, per Fe, are from rougher runs with fewer k-points, on the structure relaxed from parallel spins. With the full k-points, and relaxed only where that promised a gain, the best other state, which has no moments, lies 10.8 meV per Fe higher."]}}